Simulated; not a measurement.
{"formula": "Sc5Ru6Al", "space_group": "Immm", "property": "Mössbauer parameters", "of": {"nucleus": "99Ru"}, "method": {"name": "r²SCAN", "program": "dft", "known_error": "In our tests its isomer shifts missed 11 measured ones by 0.06 mm/s on average, of a range of 1.9."}, "notes": ["The parameters are for atoms at rest. Velocities are for the γ ray of 89.4 keV. The coupling is eQVzz, for the excited level's tabulated quadrupole moment Q of +231 mb (Stone, IAEA, INDC(NDS)-0833, 2021). A site's number counts its element's sites in the structure's order.", "The isomer shift is against Ru metal, from the density at the nucleus by a straight line that is fitted to the measured shifts of 11 sites. Four of those are complex ions, which we calculated in salts of our own choice. We haven't compared this nucleus's calculated couplings with measured ones."], "structure": {"cell": {"a": 4.46, "b": 6.325, "c": 13.412}, "sites": [["Sc", "2a", 0, 0, 0], ["Sc", "4i", 0, 0, 0.3381], ["Sc", "4j", 0.5, 0, 0.1678], ["Ru", "4h", 0, 0.2437, 0.5], ["Ru", "8l", 0, 0.2535, 0.1631], ["Al", "2d", 0.5, 0, 0.5]], "relaxed_in": "r²SCAN", "starting_structure": "a calculated one from the Alexandria database"}, "values": {"sites": {"Ru1": {"isomer_shift_mm_per_s": -0.24, "quadrupole_coupling_mm_per_s": -0.31, "Vzz_1e21_V_per_m2": -3.98, "asymmetry": 0.76, "Vzz_axis": "along a"}, "Ru2": {"isomer_shift_mm_per_s": -0.17, "quadrupole_coupling_mm_per_s": -0.38, "Vzz_1e21_V_per_m2": -4.95, "asymmetry": 0.08, "Vzz_axis": "along its bonds to Al and Sc"}}, "mean_isomer_shift_mm_per_s": -0.19}, "ground_state": {"method": "r²SCAN", "program": "dft", "energy_above_hull_meV_per_atom": 9, "magnetic_order": "none"}, "notes_on_the_results": {"notes": ["By Löwdin's projections, Ru1's d orbitals hold 7.61 electrons, and dxy + dx²−y² − (dxz + dyz)/2 − dz² is +0.04, with z along the axis of Vzz; Ru2's d orbitals hold 7.61 electrons, and dxy + dx²−y² − (dxz + dyz)/2 − dz² is +0.04, with z along the axis of Vzz. These counts move charge from anions to cations, so they compare only between sites with like neighbours, and to about 0.03 electron. A positive imbalance makes Vzz more positive, but uneven p orbitals, which aren't counted, often outweigh it."]}, "run_times": {"this_property": ["r²SCAN single point with electric field gradients, 2 runs (12 atoms): 9 s (480 k-points) and 17 s (960 k-points) on 16 vCPUs (AMD EPYC).", "r²SCAN single point (12 atoms, 480 k-points): 16 s on 16 vCPUs (AMD EPYC).", "Together these used 11 vCPU-minutes."]}}